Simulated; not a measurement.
{"material": "amorphous Si₀.₈Hf₀.₂O₁.₇₁N₀.₁₉ on GaN", "family": "amorphous insulators on GaN and silicon carbide", "design": {"channel": "GaN", "host": "Si", "guest": "Hf", "share": 0.2, "nitrogen": 0.1}, "what": "one periodic stack of amorphous Si₀.₈Hf₀.₂O₁.₇₁N₀.₁₉ and GaN(0001), with two interfaces", "formula": "Ga120Hf8H18N128O77Si32", "method": "Quenched from the melt with the learned potential PET-MAD, and partly relaxed in r²SCAN with the channel's inner planes held. The barriers use this stack's line-up, HSE06 edges for the channel, and dielectric-dependent PBE0 edges for the vibrating glass. The channel is two mirrored halves, whose backs are capped with hydrogen and face each other across a gap.", "check_against_measurements": {"summary": "Barriers for holes were compared with 18 photoemission values from three groups, mostly of simple oxides on GaN. A change of insulator within one group's values was 0.63 eV off, against 1.03 eV for predicting no change, but among the metal oxides alone it was hardly better than predicting no change. Barriers for electrons failed the same check (1.6 eV off, no better than no change), and oxynitrides, the interface's own dipole and the other properties are unchecked.", "properties": {"barrier for holes": {"bar": "missed, with an error in a change of 0.63 eV, where 0.5 was allowed and predicting no change gives 1.03", "least_change_taken_as_resolved": "0.65 eV"}}, "failed": {"barrier for electrons": "an error in a change of 1.63 eV, against a bar of 0.50 and 1.60 for predicting no change"}}, "known_limit": "Against 12 measured cases on GaN and SiC, ten of this method's conduction edges were within about 0.8 eV, as often high as low. MgO's was about 3 eV too low, and that of an oxide of Al and Ti 1.5 eV too high. So a change in the barrier for electrons between insulators was no better than predicting none.", "caveats": ["By our own rule, a cell is partly crystallised if its cations' strongest Bragg peak is over half a perfect crystal's. Glassy ones have 0.15 to 0.4 of it, and some lie between.", "The hybrid's gaps of these glasses can miss those of real films by about 2 eV either way. Silica's is 9.9 eV against a measured 8.9 (Afanas'ev and Stesmans, 2000), and MgO's barriers on GaN are 2.3 eV for holes and 0.1 for electrons, against a measured 1.2 and 2.8 (Supardan and colleagues, 2019)."], "against_photoemission": "This very pair wasn't compared. In the check's SiO₂ on GaN, the barrier for holes is within 0.1 eV of the median of 2 series of measurements (whose values span 1.2 eV). Nitrogen moves the valence edge, and this design may miss by another amount.", "quench_ps": 14.1, "partly_crystallised": false, "strongest_bragg_peak_of_the_cations": 0.207, "barriers_ev": {"electrons": 3.101, "holes": 1.299}, "r2scan_gap_at_one_k_point_ev": 2.178, "largest_force_left_ev_angstrom": 0.696, "structure_from_learned_potential": {"lattice_angstrom": [[9.567, 5.524, 0.0], [-9.567, 5.524, 0.0], [0.0, 0.0, 46.477]], "sites_fractional": [["Ga", 0.0154, 0.4959, 0.6015], ["Ga", 0.1668, 0.8439, 0.6099], ["Ga", 0.9998, 0.0075, 0.6036], ["Ga", 0.1748, 0.3405, 0.6042], ["Ga", 0.3317, 0.6734, 0.606], ["Ga", 0.3266, 0.1715, 0.6006], ["Ga", 0.5034, 0.4991, 0.6035], ["Ga", 0.6727, 0.8309, 0.6033], ["Ga", 0.499, 0.0025, 0.6035], ["Ga", 0.6692, 0.3319, 0.6021], ["Ga", 0.838, 0.6592, 0.6052], ["Ga", 0.8304, 0.1628, 0.6025], ["N", 0.1677, 0.6779, 0.5911], ["N", 0.3293, 0.0016, 0.5912], ["N", 0.1634, 0.1662, 0.587], ["N", 0.3413, 0.5099, 0.5908], ["N", 0.506, 0.8363, 0.5912], ["N", 0.5009, 0.3318, 0.5903], ["N", 0.6733, 0.6648, 0.59], ["N", 0.83, 0.9967, 0.5893], ["N", 0.6658, 0.167, 0.5881], ["N", 0.8406, 0.4952, 0.59], ["N", 0.9987, 0.8351, 0.5928], ["N", 0.9993, 0.3232, 0.5883], ["Ga", 0.1675, 0.6698, 0.5487], ["Ga", 0.3318, 0.9988, 0.5485], ["Ga", 0.1655, 0.1664, 0.5465], ["Ga", 0.3342, 0.5017, 0.5485], ["Ga", 0.501, 0.8336, 0.5486], ["Ga", 0.5002, 0.3332, 0.5474], ["Ga", 0.6682, 0.6668, 0.548], ["Ga", 0.8329, 0.9995, 0.5476], ["Ga", 0.6667, 0.1666, 0.5472], ["Ga", 0.8346, 0.4996, 0.5478], ["Ga", 0.0007, 0.8337, 0.5495], ["Ga", 0.9997, 0.3312, 0.5471], ["N", 0.0, 0.5, 0.534], ["N", 0.1667, 0.8333, 0.534], ["N", 0.0, 0.0, 0.534], ["N", 0.1667, 0.3333, 0.534], ["N", 0.3333, 0.6667, 0.534], ["N", 0.3333, 0.1667, 0.534], ["N", 0.5, 0.5, 0.534], ["N", 0.6667, 0.8333, 0.534], ["N", 0.5, 0.0, 0.534], ["N", 0.6667, 0.3333, 0.534], ["N", 0.8333, 0.6667, 0.534], ["N", 0.8333, 0.1667, 0.534], ["Ga", 0.0, 0.5, 0.4919], ["Ga", 0.1667, 0.8333, 0.4919], ["Ga", 0.0, 0.0, 0.4919], ["Ga", 0.1667, 0.3333, 0.4919], ["Ga", 0.3333, 0.6667, 0.4919], ["Ga", 0.3333, 0.1667, 0.4919], ["Ga", 0.5, 0.5, 0.4919], ["Ga", 0.6667, 0.8333, 0.4919], ["Ga", 0.5, 0.0, 0.4919], ["Ga", 0.6667, 0.3333, 0.4919], ["Ga", 0.8333, 0.6667, 0.4919], ["Ga", 0.8333, 0.1667, 0.4919], ["N", 0.1667, 0.6667, 0.4782], ["N", 0.3333, 1.0, 0.4782], ["N", 0.1667, 0.1667, 0.4782], ["N", 0.3333, 0.5, 0.4782], ["N", 0.5, 0.8333, 0.4782], ["N", 0.5, 0.3333, 0.4782], ["N", 0.6667, 0.6667, 0.4782], ["N", 0.8333, 1.0, 0.4782], ["N", 0.6667, 0.1667, 0.4782], ["N", 0.8333, 0.5, 0.4782], ["N", 0.0, 0.8333, 0.4782], ["N", 1.0, 0.3333, 0.4782], ["Ga", 0.1667, 0.6667, 0.436], ["Ga", 0.3333, 1.0, 0.436], ["Ga", 0.1667, 0.1667, 0.436], ["Ga", 0.3333, 0.5, 0.436], ["Ga", 0.5, 0.8333, 0.436], ["Ga", 0.5, 0.3333, 0.436], ["Ga", 0.6667, 0.6667, 0.436], ["Ga", 0.8333, 1.0, 0.436], ["Ga", 0.6667, 0.1667, 0.436], ["Ga", 0.8333, 0.5, 0.436], ["Ga", 0.0, 0.8333, 0.436], ["Ga", 1.0, 0.3333, 0.436], ["N", 0.0, 0.5, 0.4223], ["N", 0.1667, 0.8333, 0.4223], ["N", 0.0, 0.0, 0.4223], ["N", 0.1667, 0.3333, 0.4223], ["N", 0.3333, 0.6667, 0.4223], ["N", 0.3333, 0.1667, 0.4223], ["N", 0.5, 0.5, 0.4223], ["N", 0.6667, 0.8333, 0.4223], ["N", 0.5, 0.0, 0.4223], ["N", 0.6667, 0.3333, 0.4223], ["N", 0.8333, 0.6667, 0.4223], ["N", 0.8333, 0.1667, 0.4223], ["Ga", 0.0, 0.5, 0.3802], ["Ga", 0.1667, 0.8333, 0.3802], ["Ga", 0.0, 0.0, 0.3802], ["Ga", 0.1667, 0.3333, 0.3802], ["Ga", 0.3333, 0.6667, 0.3802], ["Ga", 0.3333, 0.1667, 0.3802], ["Ga", 0.5, 0.5, 0.3802], ["Ga", 0.6667, 0.8333, 0.3802], ["Ga", 0.5, 0.0, 0.3802], ["Ga", 0.6667, 0.3333, 0.3802], ["Ga", 0.8333, 0.6667, 0.3802], ["Ga", 0.8333, 0.1667, 0.3802], ["N", 0.1667, 0.6667, 0.3664], ["N", 0.3333, 1.0, 0.3664], ["N", 0.1667, 0.1667, 0.3664], ["N", 0.3333, 0.5, 0.3664], ["N", 0.5, 0.8333, 0.3664], ["N", 0.5, 0.3333, 0.3664], ["N", 0.6667, 0.6667, 0.3664], ["N", 0.8333, 1.0, 0.3664], ["N", 0.6667, 0.1667, 0.3664], ["N", 0.8333, 0.5, 0.3664], ["N", 0.0, 0.8333, 0.3664], ["N", 1.0, 0.3333, 0.3664], ["H", 0.3333, 1.0, 0.3444], ["H", 0.1667, 0.1667, 0.3444], ["H", 0.3333, 0.5, 0.3444], ["H", 0.5, 0.8333, 0.3444], ["H", 0.6667, 0.6667, 0.3444], ["H", 0.6667, 0.1667, 0.3444], ["H", 0.8333, 0.5, 0.3444], ["H", 0.0, 0.8333, 0.3444], ["H", 1.0, 0.3333, 0.3444], ["Ga", 0.0033, 0.4993, 0.0009], ["Ga", 0.1686, 0.832, 0.0045], ["Ga", 0.9964, 0.9944, 0.0009], ["Ga", 0.163, 0.3272, 0.9988], ["Ga", 0.3289, 0.6691, 0.9994], ["Ga", 0.3354, 0.1632, 0.9998], ["Ga", 0.5038, 0.4993, 0.0031], ["Ga", 0.6591, 0.8228, 0.0025], ["Ga", 0.5039, 0.9965, 0.9977], ["Ga", 0.6697, 0.337, 0.9975], ["Ga", 0.8402, 0.6678, 0.0016], ["Ga", 0.832, 0.1613, 0.9994], ["N", 0.1659, 0.6638, 0.0166], ["N", 0.3393, 0.9992, 0.0137], ["N", 0.1661, 0.1639, 0.0129], ["N", 0.3305, 0.4973, 0.0113], ["N", 0.4976, 0.8311, 0.0152], ["N", 0.5011, 0.33, 0.0139], ["N", 0.6723, 0.6652, 0.0158], ["N", 0.8282, 0.9926, 0.014], ["N", 0.6678, 0.1687, 0.0114], ["N", 0.8358, 0.4986, 0.0138], ["N", 0.0007, 0.8346, 0.0154], ["N", 0.0001, 0.3287, 0.0133], ["Ga", 0.1668, 0.6658, 0.0571], ["Ga", 0.3355, 0.0004, 0.0558], ["Ga", 0.167, 0.1666, 0.0555], ["Ga", 0.3323, 0.5001, 0.0552], ["Ga", 0.4991, 0.8335, 0.0562], ["Ga", 0.5009, 0.3323, 0.0558], ["Ga", 0.6681, 0.6673, 0.057], ["Ga", 0.8325, 0.9991, 0.0559], ["Ga", 0.6665, 0.1671, 0.0546], ["Ga", 0.8335, 0.4993, 0.0557], ["Ga", 0.9994, 0.8334, 0.0569], ["Ga", 0.0001, 0.3327, 0.0556], ["N", 0.0, 0.5, 0.0697], ["N", 0.1667, 0.8333, 0.0697], ["N", 0.0, 0.0, 0.0697], ["N", 0.1667, 0.3333, 0.0697], ["N", 0.3333, 0.6667, 0.0697], ["N", 0.3333, 0.1667, 0.0697], ["N", 0.5, 0.5, 0.0697], ["N", 0.6667, 0.8333, 0.0697], ["N", 0.5, 0.0, 0.0697], ["N", 0.6667, 0.3333, 0.0697], ["N", 0.8333, 0.6667, 0.0697], ["N", 0.8333, 0.1667, 0.0697], ["Ga", 0.0, 0.5, 0.1118], ["Ga", 0.1667, 0.8333, 0.1118], ["Ga", 0.0, 0.0, 0.1118], ["Ga", 0.1667, 0.3333, 0.1118], ["Ga", 0.3333, 0.6667, 0.1118], ["Ga", 0.3333, 0.1667, 0.1118], ["Ga", 0.5, 0.5, 0.1118], ["Ga", 0.6667, 0.8333, 0.1118], ["Ga", 0.5, 0.0, 0.1118], ["Ga", 0.6667, 0.3333, 0.1118], ["Ga", 0.8333, 0.6667, 0.1118], ["Ga", 0.8333, 0.1667, 0.1118], ["N", 0.1667, 0.6667, 0.1255], ["N", 0.3333, 1.0, 0.1255], ["N", 0.1667, 0.1667, 0.1255], ["N", 0.3333, 0.5, 0.1255], ["N", 0.5, 0.8333, 0.1255], ["N", 0.5, 0.3333, 0.1255], ["N", 0.6667, 0.6667, 0.1255], ["N", 0.8333, 1.0, 0.1255], ["N", 0.6667, 0.1667, 0.1255], ["N", 0.8333, 0.5, 0.1255], ["N", 0.0, 0.8333, 0.1255], ["N", 1.0, 0.3333, 0.1255], ["Ga", 0.1667, 0.6667, 0.1676], ["Ga", 0.3333, 1.0, 0.1676], ["Ga", 0.1667, 0.1667, 0.1676], ["Ga", 0.3333, 0.5, 0.1676], ["Ga", 0.5, 0.8333, 0.1676], ["Ga", 0.5, 0.3333, 0.1676], ["Ga", 0.6667, 0.6667, 0.1676], ["Ga", 0.8333, 1.0, 0.1676], ["Ga", 0.6667, 0.1667, 0.1676], ["Ga", 0.8333, 0.5, 0.1676], ["Ga", 0.0, 0.8333, 0.1676], ["Ga", 1.0, 0.3333, 0.1676], ["N", 0.0, 0.5, 0.1814], ["N", 0.1667, 0.8333, 0.1814], ["N", 0.0, 0.0, 0.1814], ["N", 0.1667, 0.3333, 0.1814], ["N", 0.3333, 0.6667, 0.1814], ["N", 0.3333, 0.1667, 0.1814], ["N", 0.5, 0.5, 0.1814], ["N", 0.6667, 0.8333, 0.1814], ["N", 0.5, 0.0, 0.1814], ["N", 0.6667, 0.3333, 0.1814], ["N", 0.8333, 0.6667, 0.1814], ["N", 0.8333, 0.1667, 0.1814], ["Ga", 0.0, 0.5, 0.2235], ["Ga", 0.1667, 0.8333, 0.2235], ["Ga", 0.0, 0.0, 0.2235], ["Ga", 0.1667, 0.3333, 0.2235], ["Ga", 0.3333, 0.6667, 0.2235], ["Ga", 0.3333, 0.1667, 0.2235], ["Ga", 0.5, 0.5, 0.2235], ["Ga", 0.6667, 0.8333, 0.2235], ["Ga", 0.5, 0.0, 0.2235], ["Ga", 0.6667, 0.3333, 0.2235], ["Ga", 0.8333, 0.6667, 0.2235], ["Ga", 0.8333, 0.1667, 0.2235], ["N", 0.1667, 0.6667, 0.2373], ["N", 0.3333, 1.0, 0.2373], ["N", 0.1667, 0.1667, 0.2373], ["N", 0.3333, 0.5, 0.2373], ["N", 0.5, 0.8333, 0.2373], ["N", 0.5, 0.3333, 0.2373], ["N", 0.6667, 0.6667, 0.2373], ["N", 0.8333, 1.0, 0.2373], ["N", 0.6667, 0.1667, 0.2373], ["N", 0.8333, 0.5, 0.2373], ["N", 0.0, 0.8333, 0.2373], ["N", 1.0, 0.3333, 0.2373], ["H", 0.3333, 1.0, 0.2592], ["H", 0.1667, 0.1667, 0.2592], ["H", 0.3333, 0.5, 0.2592], ["H", 0.5, 0.8333, 0.2592], ["H", 0.6667, 0.6667, 0.2592], ["H", 0.6667, 0.1667, 0.2592], ["H", 0.8333, 0.5, 0.2592], ["H", 0.0, 0.8333, 0.2592], ["H", 1.0, 0.3333, 0.2592], ["N", 0.6436, 0.5835, 0.9182], ["Si", 0.9712, 0.1171, 0.9459], ["Si", 0.6626, 0.1659, 0.6536], ["O", 0.8676, 0.2375, 0.7891], ["Hf", 0.7457, 0.4958, 0.7933], ["O", 0.6919, 0.3876, 0.9584], ["O", 0.5706, 0.4998, 0.8031], ["O", 0.1793, 0.1154, 0.6795], ["O", 0.5699, 0.7539, 0.7518], ["O", 0.778, 0.4906, 0.6947], ["O", 0.376, 0.0455, 0.7521], ["O", 0.4504, 0.1395, 0.9122], ["O", 0.2389, 0.6105, 0.8544], ["Si", 0.5057, 0.1513, 0.88], ["Hf", 0.0821, 0.6504, 0.8388], ["O", 0.9497, 0.2132, 0.8638], ["Si", 0.0886, 0.4418, 0.6651], ["O", 0.1588, 0.3961, 0.9031], ["Si", 0.337, 0.6652, 0.8246], ["Si", 0.7736, 0.4098, 0.8591], ["N", 0.7499, 0.3599, 0.8243], ["Si", 0.3181, 0.1377, 0.9276], ["O", 0.7191, 0.5202, 0.8652], ["O", 0.5617, 0.5261, 0.9653], ["O", 0.688, 0.6776, 0.6892], ["O", 0.4158, 0.2873, 0.7727], ["O", 0.0949, 0.4559, 0.7668], ["Si", 0.5291, 0.6243, 0.9372], ["O", 0.0098, 0.0132, 0.8637], ["O", 0.1524, 0.827, 0.7618], ["Hf", 0.1338, 0.3863, 0.8604], ["Hf", 0.3463, 0.3635, 0.8072], ["Si", 0.8537, 0.4793, 0.7239], ["O", 0.1258, 0.796, 0.9664], ["O", 0.3475, 0.7548, 0.6416], ["O", 0.8582, 0.1421, 0.9615], ["O", 0.7896, 0.1525, 0.6409], ["N", 0.4919, 0.809, 0.837], ["O", 0.703, 0.794, 0.6455], ["Si", 0.6422, 0.8214, 0.851], ["Si", 0.6753, 0.1959, 0.7205], ["Si", 0.1264, 0.948, 0.6776], ["N", 0.1388, 0.2569, 0.7906], ["O", 0.1752, 0.9965, 0.9188], ["O", 0.2335, 0.7038, 0.8062], ["Si", 0.8006, 0.8377, 0.6778], ["Si", 0.5094, 0.972, 0.8364], ["Hf", 0.0876, 0.631, 0.7678], ["O", 0.4289, 0.8118, 0.6976], ["N", 0.3186, 0.7184, 0.9604], ["O", 0.8614, 0.6151, 0.643], ["O", 0.6515, 0.1437, 0.6877], ["O", 0.1326, 0.473, 0.6312], ["N", 0.899, 0.768, 0.8926], ["O", 0.304, 0.2679, 0.9152], ["O", 0.385, 0.1475, 0.8581], ["Si", 0.8593, 0.8283, 0.808], ["Si", 0.727, 0.642, 0.8857], ["O", 0.6959, 0.3331, 0.6452], ["O", 0.1438, 0.0549, 0.7547], ["Si", 0.2783, 0.0195, 0.8362], ["O", 0.3433, 0.1528, 0.9615], ["O", 0.8964, 0.7702, 0.8361], ["O", 0.7464, 0.9566, 0.8695], ["O", 0.6439, 0.0587, 0.7388], ["Si", 0.5871, 0.6301, 0.6611], ["O", 0.7147, 0.8308, 0.8182], ["Si", 0.2131, 0.9635, 0.7424], ["Si", 0.351, 0.6953, 0.6728], ["Si", 0.8212, 0.4802, 0.662], ["Si", 0.9094, 0.0677, 0.8777], ["O", 0.9629, 0.6076, 0.802], ["O", 0.6535, 0.0734, 0.8199], ["O", 0.3635, 0.5043, 0.9404], ["O", 0.2775, 0.3489, 0.847], ["O", 0.1029, 0.7006, 0.9192], ["O", 0.1696, 0.9017, 0.6482], ["Si", 0.4875, 0.2065, 0.7589], ["Si", 0.1267, 0.194, 0.6579], ["O", 0.7788, 0.4936, 0.753], ["O", 0.8405, 0.6671, 0.9599], ["O", 0.1994, 0.5733, 0.6841], ["O", 0.5138, 0.0146, 0.8699], ["O", 0.9655, 0.978, 0.7967], ["O", 0.7674, 0.9391, 0.6965], ["Si", 0.1197, 0.0979, 0.7865], ["O", 0.0472, 0.5207, 0.9629], ["O", 0.9844, 0.986, 0.9601], ["O", 0.9547, 0.864, 0.6797], ["O", 0.0806, 0.2963, 0.6744], ["O", 0.1284, 0.2676, 0.9539], ["O", 0.5431, 0.9772, 0.9592], ["O", 0.0635, 0.4201, 0.8219], ["O", 0.8329, 0.3222, 0.7249], ["Si", 0.6939, 0.5272, 0.9485], ["O", 0.5121, 0.0667, 0.6402], ["O", 0.996, 0.0715, 0.64], ["O", 0.254, 0.291, 0.6358], ["O", 0.5647, 0.5059, 0.6409], ["O", 0.6286, 0.6883, 0.8673], ["O", 0.4407, 0.6147, 0.6693], ["Hf", 0.5758, 0.6773, 0.7887], ["O", 0.6666, 0.2787, 0.8792], ["Si", 0.2417, 0.3633, 0.9266], ["Si", 0.728, 0.2233, 0.804], ["Hf", 0.5994, 0.8842, 0.7202], ["O", 0.6195, 0.2344, 0.7808], ["O", 0.7877, 0.7078, 0.7843], ["Si", 0.9984, 0.8608, 0.8636], ["O", 0.9386, 0.0819, 0.9123], ["O", 0.3834, 0.9772, 0.8201], ["O", 0.9411, 0.4384, 0.666], ["O", 0.5112, 0.7506, 0.9188], ["O", 0.5802, 0.7555, 0.9652], ["O", 0.5704, 0.2549, 0.7283], ["O", 0.2282, 0.0955, 0.812], ["Hf", 0.0194, 0.8197, 0.9309], ["Si", 0.4841, 0.82, 0.948], ["N", 0.1485, 0.8664, 0.852], ["Si", 0.1541, 0.6738, 0.95], ["Si", 0.0402, 0.3373, 0.7912], ["O", 0.0134, 0.5953, 0.7279], ["N", 0.3785, 0.5657, 0.8045], ["O", 0.1853, 0.9255, 0.7084], ["O", 0.9429, 0.5014, 0.8652]]}, "structure_after_r2scan": {"lattice_angstrom": [[9.567, 5.524, 0.0], [-9.567, 5.524, 0.0], [0.0, 0.0, 46.477]], "sites_fractional": [["Ga", 0.0168, 0.4966, 0.6017], ["Ga", 0.1687, 0.8452, 0.6102], ["Ga", 0.0015, 0.0079, 0.6029], ["Ga", 0.1771, 0.3413, 0.6036], ["Ga", 0.3322, 0.6726, 0.6062], ["Ga", 0.3261, 0.1766, 0.602], ["Ga", 0.5056, 0.4997, 0.6029], ["Ga", 0.6734, 0.8315, 0.6033], ["Ga", 0.4991, 0.0031, 0.604], ["Ga", 0.6704, 0.332, 0.6022], ["Ga", 0.8398, 0.6595, 0.6052], ["Ga", 0.8323, 0.1633, 0.6012], ["N", 0.169, 0.6788, 0.5912], ["N", 0.3303, 0.0053, 0.5919], ["N", 0.1636, 0.1675, 0.5865], ["N", 0.344, 0.5105, 0.5904], ["N", 0.5065, 0.837, 0.5913], ["N", 0.5027, 0.3323, 0.59], ["N", 0.6754, 0.6665, 0.59], ["N", 0.8311, 0.996, 0.589], ["N", 0.666, 0.1672, 0.5879], ["N", 0.8417, 0.4952, 0.59], ["N", 0.0004, 0.8353, 0.5927], ["N", 0.0012, 0.3255, 0.588], ["Ga", 0.1676, 0.67, 0.5488], ["Ga", 0.3318, 0.9997, 0.549], ["Ga", 0.1658, 0.1666, 0.5463], ["Ga", 0.3346, 0.5019, 0.5483], ["Ga", 0.5013, 0.8338, 0.5487], ["Ga", 0.5001, 0.3328, 0.5475], ["Ga", 0.6685, 0.6673, 0.548], ["Ga", 0.833, 0.9992, 0.5474], ["Ga", 0.6663, 0.1666, 0.5471], ["Ga", 0.8347, 0.4996, 0.5479], ["Ga", 0.001, 0.8337, 0.5495], ["Ga", 0.0001, 0.3318, 0.547], ["N", 0.0, 0.5, 0.534], ["N", 0.1667, 0.8333, 0.534], ["N", 0.0, 0.0, 0.534], ["N", 0.1667, 0.3333, 0.534], ["N", 0.3333, 0.6667, 0.534], ["N", 0.3333, 0.1667, 0.534], ["N", 0.5, 0.5, 0.534], ["N", 0.6667, 0.8333, 0.534], ["N", 0.5, 0.0, 0.534], ["N", 0.6667, 0.3333, 0.534], ["N", 0.8333, 0.6667, 0.534], ["N", 0.8333, 0.1667, 0.534], ["Ga", 0.0, 0.5, 0.4919], ["Ga", 0.1667, 0.8333, 0.4919], ["Ga", 0.0, 0.0, 0.4919], ["Ga", 0.1667, 0.3333, 0.4919], ["Ga", 0.3333, 0.6667, 0.4919], ["Ga", 0.3333, 0.1667, 0.4919], ["Ga", 0.5, 0.5, 0.4919], ["Ga", 0.6667, 0.8333, 0.4919], ["Ga", 0.5, 0.0, 0.4919], ["Ga", 0.6667, 0.3333, 0.4919], ["Ga", 0.8333, 0.6667, 0.4919], ["Ga", 0.8333, 0.1667, 0.4919], ["N", 0.1667, 0.6667, 0.4782], ["N", 0.3333, 1.0, 0.4782], ["N", 0.1667, 0.1667, 0.4782], ["N", 0.3333, 0.5, 0.4782], ["N", 0.5, 0.8333, 0.4782], ["N", 0.5, 0.3333, 0.4782], ["N", 0.6667, 0.6667, 0.4782], ["N", 0.8333, 1.0, 0.4782], ["N", 0.6667, 0.1667, 0.4782], ["N", 0.8333, 0.5, 0.4782], ["N", 0.0, 0.8333, 0.4782], ["N", 1.0, 0.3333, 0.4782], ["Ga", 0.1667, 0.6667, 0.436], ["Ga", 0.3333, 1.0, 0.436], ["Ga", 0.1667, 0.1667, 0.436], ["Ga", 0.3333, 0.5, 0.436], ["Ga", 0.5, 0.8333, 0.436], ["Ga", 0.5, 0.3333, 0.436], ["Ga", 0.6667, 0.6667, 0.436], ["Ga", 0.8333, 1.0, 0.436], ["Ga", 0.6667, 0.1667, 0.436], ["Ga", 0.8333, 0.5, 0.436], ["Ga", 0.0, 0.8333, 0.436], ["Ga", 1.0, 0.3333, 0.436], ["N", 0.0, 0.5, 0.4223], ["N", 0.1667, 0.8333, 0.4223], ["N", 0.0, 0.0, 0.4223], ["N", 0.1667, 0.3333, 0.4223], ["N", 0.3333, 0.6667, 0.4223], ["N", 0.3333, 0.1667, 0.4223], ["N", 0.5, 0.5, 0.4223], ["N", 0.6667, 0.8333, 0.4223], ["N", 0.5, 0.0, 0.4223], ["N", 0.6667, 0.3333, 0.4223], ["N", 0.8333, 0.6667, 0.4223], ["N", 0.8333, 0.1667, 0.4223], ["Ga", 0.0, 0.5, 0.3802], ["Ga", 0.1667, 0.8333, 0.3802], ["Ga", 0.0, 0.0, 0.3802], ["Ga", 0.1667, 0.3333, 0.3802], ["Ga", 0.3333, 0.6667, 0.3802], ["Ga", 0.3333, 0.1667, 0.3802], ["Ga", 0.5, 0.5, 0.3802], ["Ga", 0.6667, 0.8333, 0.3802], ["Ga", 0.5, 0.0, 0.3802], ["Ga", 0.6667, 0.3333, 0.3802], ["Ga", 0.8333, 0.6667, 0.3802], ["Ga", 0.8333, 0.1667, 0.3802], ["N", 0.1667, 0.6667, 0.3664], ["N", 0.3333, 1.0, 0.3664], ["N", 0.1667, 0.1667, 0.3664], ["N", 0.3333, 0.5, 0.3664], ["N", 0.5, 0.8333, 0.3664], ["N", 0.5, 0.3333, 0.3664], ["N", 0.6667, 0.6667, 0.3664], ["N", 0.8333, 1.0, 0.3664], ["N", 0.6667, 0.1667, 0.3664], ["N", 0.8333, 0.5, 0.3664], ["N", 0.0, 0.8333, 0.3664], ["N", 1.0, 0.3333, 0.3664], ["H", 0.3333, 1.0, 0.3444], ["H", 0.1667, 0.1667, 0.3444], ["H", 0.3333, 0.5, 0.3444], ["H", 0.5, 0.8333, 0.3444], ["H", 0.6667, 0.6667, 0.3444], ["H", 0.6667, 0.1667, 0.3444], ["H", 0.8333, 0.5, 0.3444], ["H", 0.0, 0.8333, 0.3444], ["H", 1.0, 0.3333, 0.3444], ["Ga", 0.9998, 0.4995, 0.0008], ["Ga", 0.1655, 0.8325, 0.004], ["Ga", 0.9942, 0.996, 0.001], ["Ga", 0.1597, 0.3276, 0.9989], ["Ga", 0.3251, 0.6698, 0.9991], ["Ga", 0.3313, 0.1653, 0.9994], ["Ga", 0.5003, 0.4997, 0.0026], ["Ga", 0.656, 0.8235, 0.0021], ["Ga", 0.5012, 0.9974, 0.9973], ["Ga", 0.6676, 0.3391, 0.9972], ["Ga", 0.8375, 0.6688, 0.0013], ["Ga", 0.8284, 0.1622, 0.0002], ["N", 0.1631, 0.6648, 0.0164], ["N", 0.3366, 0.001, 0.0129], ["N", 0.1629, 0.1648, 0.0133], ["N", 0.3281, 0.4983, 0.0113], ["N", 0.4948, 0.832, 0.0148], ["N", 0.4987, 0.331, 0.0136], ["N", 0.6692, 0.6658, 0.0155], ["N", 0.8254, 0.9928, 0.0141], ["N", 0.6641, 0.1696, 0.0115], ["N", 0.8331, 0.5, 0.0138], ["N", 0.9981, 0.8354, 0.0152], ["N", 0.9972, 0.3298, 0.0135], ["Ga", 0.1665, 0.6659, 0.057], ["Ga", 0.3353, 0.0008, 0.0554], ["Ga", 0.1665, 0.1668, 0.0556], ["Ga", 0.3318, 0.5001, 0.0551], ["Ga", 0.4988, 0.8336, 0.056], ["Ga", 0.5005, 0.3324, 0.0555], ["Ga", 0.6679, 0.6674, 0.0567], ["Ga", 0.8321, 0.9989, 0.056], ["Ga", 0.6657, 0.1672, 0.0546], ["Ga", 0.8331, 0.4996, 0.0557], ["Ga", 0.9991, 0.8335, 0.0567], ["Ga", 0.9999, 0.3331, 0.0556], ["N", 0.0, 0.5, 0.0697], ["N", 0.1667, 0.8333, 0.0697], ["N", 0.0, 0.0, 0.0697], ["N", 0.1667, 0.3333, 0.0697], ["N", 0.3333, 0.6667, 0.0697], ["N", 0.3333, 0.1667, 0.0697], ["N", 0.5, 0.5, 0.0697], ["N", 0.6667, 0.8333, 0.0697], ["N", 0.5, 0.0, 0.0697], ["N", 0.6667, 0.3333, 0.0697], ["N", 0.8333, 0.6667, 0.0697], ["N", 0.8333, 0.1667, 0.0697], ["Ga", 0.0, 0.5, 0.1118], ["Ga", 0.1667, 0.8333, 0.1118], ["Ga", 0.0, 0.0, 0.1118], ["Ga", 0.1667, 0.3333, 0.1118], ["Ga", 0.3333, 0.6667, 0.1118], ["Ga", 0.3333, 0.1667, 0.1118], ["Ga", 0.5, 0.5, 0.1118], ["Ga", 0.6667, 0.8333, 0.1118], ["Ga", 0.5, 0.0, 0.1118], ["Ga", 0.6667, 0.3333, 0.1118], ["Ga", 0.8333, 0.6667, 0.1118], ["Ga", 0.8333, 0.1667, 0.1118], ["N", 0.1667, 0.6667, 0.1255], ["N", 0.3333, 1.0, 0.1255], ["N", 0.1667, 0.1667, 0.1255], ["N", 0.3333, 0.5, 0.1255], ["N", 0.5, 0.8333, 0.1255], ["N", 0.5, 0.3333, 0.1255], ["N", 0.6667, 0.6667, 0.1255], ["N", 0.8333, 1.0, 0.1255], ["N", 0.6667, 0.1667, 0.1255], ["N", 0.8333, 0.5, 0.1255], ["N", 0.0, 0.8333, 0.1255], ["N", 1.0, 0.3333, 0.1255], ["Ga", 0.1667, 0.6667, 0.1676], ["Ga", 0.3333, 1.0, 0.1676], ["Ga", 0.1667, 0.1667, 0.1676], ["Ga", 0.3333, 0.5, 0.1676], ["Ga", 0.5, 0.8333, 0.1676], ["Ga", 0.5, 0.3333, 0.1676], ["Ga", 0.6667, 0.6667, 0.1676], ["Ga", 0.8333, 1.0, 0.1676], ["Ga", 0.6667, 0.1667, 0.1676], ["Ga", 0.8333, 0.5, 0.1676], ["Ga", 0.0, 0.8333, 0.1676], ["Ga", 1.0, 0.3333, 0.1676], ["N", 0.0, 0.5, 0.1814], ["N", 0.1667, 0.8333, 0.1814], ["N", 0.0, 0.0, 0.1814], ["N", 0.1667, 0.3333, 0.1814], ["N", 0.3333, 0.6667, 0.1814], ["N", 0.3333, 0.1667, 0.1814], ["N", 0.5, 0.5, 0.1814], ["N", 0.6667, 0.8333, 0.1814], ["N", 0.5, 0.0, 0.1814], ["N", 0.6667, 0.3333, 0.1814], ["N", 0.8333, 0.6667, 0.1814], ["N", 0.8333, 0.1667, 0.1814], ["Ga", 0.0, 0.5, 0.2235], ["Ga", 0.1667, 0.8333, 0.2235], ["Ga", 0.0, 0.0, 0.2235], ["Ga", 0.1667, 0.3333, 0.2235], ["Ga", 0.3333, 0.6667, 0.2235], ["Ga", 0.3333, 0.1667, 0.2235], ["Ga", 0.5, 0.5, 0.2235], ["Ga", 0.6667, 0.8333, 0.2235], ["Ga", 0.5, 0.0, 0.2235], ["Ga", 0.6667, 0.3333, 0.2235], ["Ga", 0.8333, 0.6667, 0.2235], ["Ga", 0.8333, 0.1667, 0.2235], ["N", 0.1667, 0.6667, 0.2373], ["N", 0.3333, 1.0, 0.2373], ["N", 0.1667, 0.1667, 0.2373], ["N", 0.3333, 0.5, 0.2373], ["N", 0.5, 0.8333, 0.2373], ["N", 0.5, 0.3333, 0.2373], ["N", 0.6667, 0.6667, 0.2373], ["N", 0.8333, 1.0, 0.2373], ["N", 0.6667, 0.1667, 0.2373], ["N", 0.8333, 0.5, 0.2373], ["N", 0.0, 0.8333, 0.2373], ["N", 1.0, 0.3333, 0.2373], ["H", 0.3333, 1.0, 0.2592], ["H", 0.1667, 0.1667, 0.2592], ["H", 0.3333, 0.5, 0.2592], ["H", 0.5, 0.8333, 0.2592], ["H", 0.6667, 0.6667, 0.2592], ["H", 0.6667, 0.1667, 0.2592], ["H", 0.8333, 0.5, 0.2592], ["H", 0.0, 0.8333, 0.2592], ["H", 1.0, 0.3333, 0.2592], ["N", 0.6416, 0.5896, 0.9177], ["Si", 0.963, 0.1218, 0.9471], ["Si", 0.673, 0.1663, 0.6532], ["O", 0.8635, 0.2447, 0.7917], ["Hf", 0.6994, 0.4922, 0.7901], ["O", 0.6888, 0.3922, 0.9583], ["O", 0.5329, 0.508, 0.8088], ["O", 0.1831, 0.1152, 0.6792], ["O", 0.5511, 0.7511, 0.757], ["O", 0.787, 0.4878, 0.695], ["O", 0.3708, 0.0759, 0.7505], ["O", 0.4449, 0.1759, 0.9124], ["O", 0.2127, 0.6426, 0.8582], ["Si", 0.4971, 0.1744, 0.8805], ["Hf", 0.0586, 0.6861, 0.8387], ["O", 0.9166, 0.2329, 0.8687], ["Si", 0.0975, 0.4444, 0.6642], ["O", 0.1319, 0.4166, 0.9085], ["Si", 0.3095, 0.6836, 0.8289], ["Si", 0.7591, 0.4212, 0.8561], ["N", 0.7217, 0.3664, 0.8212], ["Si", 0.3014, 0.151, 0.927], ["O", 0.7151, 0.5387, 0.8633], ["O", 0.5568, 0.5284, 0.9647], ["O", 0.6862, 0.6646, 0.6891], ["O", 0.5247, 0.3522, 0.769], ["O", 0.081, 0.477, 0.7697], ["Si", 0.5234, 0.6253, 0.9368], ["O", 0.9849, 0.0351, 0.8625], ["O", 0.1449, 0.8435, 0.7634], ["Hf", 0.0868, 0.4213, 0.8665], ["Hf", 0.3143, 0.3851, 0.8186], ["Si", 0.8717, 0.4822, 0.7233], ["O", 0.122, 0.7992, 0.9659], ["O", 0.3511, 0.7569, 0.6416], ["O", 0.8443, 0.1392, 0.9621], ["O", 0.7987, 0.1547, 0.6393], ["N", 0.4808, 0.8228, 0.8384], ["O", 0.7042, 0.7905, 0.6465], ["Si", 0.6326, 0.8389, 0.8537], ["Si", 0.7088, 0.1958, 0.7194], ["Si", 0.1274, 0.9475, 0.6781], ["N", 0.1325, 0.2739, 0.7926], ["O", 0.1722, 0.9988, 0.9183], ["O", 0.2109, 0.7258, 0.8095], ["Si", 0.7989, 0.827, 0.6789], ["Si", 0.5029, 0.9901, 0.8394], ["Hf", 0.051, 0.6383, 0.7683], ["O", 0.439, 0.8106, 0.6976], ["N", 0.3097, 0.7154, 0.9599], ["O", 0.8611, 0.6137, 0.6429], ["O", 0.6789, 0.1451, 0.6867], ["O", 0.1439, 0.4749, 0.6303], ["N", 0.8949, 0.7871, 0.8924], ["O", 0.262, 0.2631, 0.9134], ["O", 0.3858, 0.1818, 0.8574], ["Si", 0.8467, 0.8368, 0.8088], ["Si", 0.7235, 0.6566, 0.8852], ["O", 0.7012, 0.3322, 0.6451], ["O", 0.1416, 0.0761, 0.7553], ["Si", 0.279, 0.0486, 0.8364], ["O", 0.3259, 0.1711, 0.9609], ["O", 0.8956, 0.7873, 0.837], ["O", 0.7261, 0.9695, 0.8741], ["O", 0.6747, 0.059, 0.7378], ["Si", 0.5876, 0.6246, 0.6608], ["O", 0.7134, 0.8541, 0.8215], ["Si", 0.2069, 0.9794, 0.7434], ["Si", 0.3569, 0.6966, 0.6727], ["Si", 0.8263, 0.4799, 0.6618], ["Si", 0.8898, 0.0871, 0.8798], ["O", 0.9392, 0.6248, 0.8042], ["O", 0.6571, 0.0912, 0.827], ["O", 0.3589, 0.5031, 0.9397], ["O", 0.2375, 0.3792, 0.8557], ["O", 0.092, 0.7001, 0.9188], ["O", 0.1728, 0.9002, 0.6489], ["Si", 0.5176, 0.2128, 0.7568], ["Si", 0.1357, 0.1946, 0.657], ["O", 0.8178, 0.5019, 0.756], ["O", 0.8361, 0.672, 0.9597], ["O", 0.2048, 0.5751, 0.6837], ["O", 0.4899, 0.027, 0.8728], ["O", 0.9639, 0.9819, 0.7966], ["O", 0.7667, 0.9226, 0.6994], ["Si", 0.1143, 0.1156, 0.7873], ["O", 0.0359, 0.5221, 0.9627], ["O", 0.9812, 0.9918, 0.9602], ["O", 0.9554, 0.8609, 0.6787], ["O", 0.0933, 0.3005, 0.6729], ["O", 0.1165, 0.2748, 0.9559], ["O", 0.5307, 0.976, 0.9583], ["O", 0.0544, 0.431, 0.8242], ["O", 0.8631, 0.33, 0.7232], ["Si", 0.6902, 0.5313, 0.9481], ["O", 0.5203, 0.0658, 0.6409], ["O", 0.0042, 0.0749, 0.6391], ["O", 0.2645, 0.2848, 0.6343], ["O", 0.5664, 0.5029, 0.64], ["O", 0.6218, 0.7027, 0.8682], ["O", 0.4408, 0.6108, 0.6677], ["Hf", 0.5466, 0.6902, 0.7961], ["O", 0.6593, 0.2946, 0.8778], ["Si", 0.2213, 0.3715, 0.9273], ["Si", 0.7196, 0.225, 0.8053], ["Hf", 0.6003, 0.8729, 0.723], ["O", 0.6065, 0.1776, 0.7797], ["O", 0.7577, 0.7094, 0.7869], ["Si", 0.9917, 0.8923, 0.8641], ["O", 0.9342, 0.0934, 0.9135], ["O", 0.3831, 0.0012, 0.8216], ["O", 0.9497, 0.4413, 0.6636], ["O", 0.5029, 0.7503, 0.9185], ["O", 0.5742, 0.7573, 0.9647], ["O", 0.6016, 0.2504, 0.7267], ["O", 0.2356, 0.129, 0.8116], ["Hf", 0.0147, 0.8245, 0.9305], ["Si", 0.4751, 0.8185, 0.9476], ["N", 0.1446, 0.9062, 0.8526], ["Si", 0.1452, 0.6735, 0.9496], ["Si", 0.0331, 0.355, 0.7933], ["O", 0.0262, 0.6124, 0.7255], ["N", 0.3466, 0.5786, 0.8098], ["O", 0.18, 0.9305, 0.7099], ["O", 0.9288, 0.5061, 0.8633]]}, "definitions": "The barrier for holes is the channel's valence edge less the insulator's, and that for electrons is the insulator's conduction edge less the channel's. By our own rule, the glass's valence edge passes over one filled level for every 20 anions, which in oxides usually puts it 0.2 to 0.7 eV under the highest, and with nitrogen can put it further. Its conduction edge passes over up to as many empty levels that are spread over fewer than ten atoms.", "run_times": ["r²SCAN and HSE06 on the channel's crystal (4 atoms): 11 s on 16 vCPUs (Intel Xeon).", "melt, quench and vibrations of the glass with PET-MAD, 6 runs (116 atoms): 3,209 to 3,481 s each on 4 vCPUs (AMD EPYC).", "r²SCAN relaxation of the glass in the DFT code, 6 runs (116 atoms): 228 to 942 s each on 16 vCPUs (AMD EPYC, Intel Xeon).", "levels of the glass in the DFT code, once with HSE06 and twice with dielectric-dependent PBE0, 6 runs (116 atoms): 462 to 1,252 s each on 16 vCPUs (AMD EPYC, Intel Xeon).", "melt and quench of the insulator on the channel with PET-MAD, 10 runs (293 atoms): 1,314 to 7,135 s each on 16 vCPUs (AMD EPYC, Intel Xeon).", "r²SCAN relaxation of the stack in the DFT code, 10 runs (383 atoms): 347 to 635 s each on 16 vCPUs (AMD EPYC, Intel Xeon)."]}